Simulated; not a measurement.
{"formula": "C12H14CdCl2N2", "space_group": "P2_1/c", "property": "Bader charges", "method": {"name": "r²SCAN+rVV10, with Bader's analysis of the density", "program": "our DFT code", "known_error": "In our tests on over 100 crystals, our DFT code's and VASP's mean charges of an element differed by 0.01 e in the median, and by about 0.3 e at most, in perchlorates, where our DFT code's match a calculation with all the electrons."}, "notes": ["Sites are numbered by element in the order of the structure's list, and are given only where an element's atoms differ by 0.05 e or more.", "A Bader charge is not an oxidation state: in a salt it's usually smaller, and in an alloy it also counts how the atoms share the space.", "Our own script averages the atoms' charges, and gives any maximum of the density on a bond between two like atoms of a non-metal or metalloid to those atoms.", "The remaining notes are on the crystal's structure and ground state.", "The gap in r²SCAN+rVV10 is typically 20 to 30% too narrow, by our tests."], "values": {"mean_charges_e": {"N": -1.33, "H": 0.06, "Cd": 1.23, "C": 0.16, "Cl": -0.69}, "charges_of_unlike_sites_e": {"H1": 0.08, "H2": 0.03, "H3": 0.09, "H4": 0.09, "H5": 0.08, "H6": 0.03, "H7": 0.02, "C1": -0.03, "C2": 0.53, "C3": 0.0, "C4": 0.52, "C5": -0.02, "C6": -0.01}, "mean_basin_volumes_Å3": {"N": 13.6, "H": 6.3, "Cd": 15.7, "C": 10.1, "Cl": 31.3}}, "structure": {"cell": {"a": 3.79, "b": 14.585, "c": 11.398, "beta": 88.74}, "sites": [["N", "4e", 0.0087, 0.1563, 0.0525], ["H", "4e", 0.0717, 0.0891, 0.6403], ["H", "4e", 0.0143, 0.5721, 0.1119], ["H", "4e", 0.2279, 0.6979, 0.5989], ["H", "4e", 0.2499, 0.1254, 0.2069], ["H", "4e", 0.2982, 0.2095, 0.7697], ["H", "4e", 0.3609, 0.646, 0.1493], ["H", "4e", 0.4149, 0.5685, 0.031], ["Cd", "2a", 0, 0, 0], ["C", "4e", 0.0544, 0.1604, 0.614], ["C", "4e", 0.1107, 0.7219, 0.5185], ["C", "4e", 0.093, 0.685, 0.9925], ["C", "4e", 0.152, 0.1811, 0.1538], ["C", "4e", 0.1792, 0.228, 0.6876], ["C", "4e", 0.2284, 0.6145, 0.0757], ["Cl", "4e", 0.5104, 0.0339, 0.8419]], "relaxed_in": "r²SCAN+rVV10", "starting_structure": "a measured one from the Crystallography Open Database"}, "ground_state": {"method": "r²SCAN+rVV10", "program": "our DFT code", "energy_above_hull_meV_per_atom": 148, "magnetic_order": "none"}, "notes_on_the_results": {"notes": ["The remaining notes are on the crystal's structure and ground state.", "Its volume ends 6% smaller than in the measured structure from which it began. The calculation leaves out thermal and zero-point expansion."]}, "run_times": {"this_property": ["Our DFT code, r²SCAN+rVV10 single point with Bader charges (62 atoms, 64 k-points): 41 s on 16 vCPUs (AMD EPYC)."]}}